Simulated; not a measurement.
{"formula": "IrTe6Br3", "space_group": "R-3c", "property": "point defect", "of": {"defect": "F on Br's site"}, "method": {"name": "HSE06 supercell at one k-point, with the atoms held where r²SCAN+rVV10 left them after a search in PBEsol, and corrected for its size", "program": "VASP 6.6.1, with our DFT code for the band gap and the permittivities, and pydefect 0.10.1 for the correction", "known_error": "This sort of defect wasn't checked systematically, but donors' levels deeper than 0.1 eV were 0.3 eV from measured ones on average, and anion vacancies' 0.5 eV."}, "notes": ["Charges from +2 to −2 were calculated, in a supercell of 60 atoms whose images lie 9.8 Å apart. There, at one mean-value k-point, away from Γ, VASP relaxed 15 defect structures with PBEsol, and then, with r²SCAN+rVV10, the best at each charge that the defect held. A relaxation stops, often at its first step in the second functional, once it is predicted to gain under 4 meV more in the first or 8 meV in the second, and that gain is counted. One that runs out of steps may have up to 50 meV left. The size correction (after Kumagai and Oba) uses a static permittivity of 13 to 44 by axis.", "An electron that might trap itself beside it wasn't sought. Only the nearest neighbours are listed, so longer bonds may be left out.", "The remaining notes are on the crystal's structure and ground state.", "In our tests on compounds of Rh, Ir, Pd, Pt or Au with oxygen or a halogen, the gap in r²SCAN+rVV10 was typically 30 to 50% narrower than HSE06's, which may itself be too wide.", "With spin–orbit coupling a gap in r²SCAN+rVV10 is usually too narrow, so it needn't be nearer the real one than the gap without."], "caution": "The crystal's structure or ground state is in some doubt; see the notes after the results.", "values": {"host_band_gap_eV": 1.67, "stable_charges": [0], "transition_levels": []}, "structure": {"cell": {"a": 14.773, "c": 9.832}, "sites": [["Ir", "6a", 0, 0, 0.25], ["Te", "36f", 0.0746, 0.1715, 0.0951], ["Br", "18e", 0.7296, 0, 0.25]], "relaxed_in": "r²SCAN+rVV10", "starting_structure": "a calculated one from the Materials Project"}, "ground_state": {"method": "r²SCAN+rVV10", "program": "our DFT code", "energy_above_hull_meV_per_atom": 0, "magnetic_order": "none"}, "notes_on_the_results": {"notes": ["VASP then ran HSE06 on one of the defect's structures and on the perfect cell, with the atoms held. Those are the states that were stable in r²SCAN or might become so, and the hybrid hasn't tested any other charge. The valence-band top is the perfect cell's highest level, moved by r²SCAN's step from its k-point to the true top, and the gap of 1.7 eV is HSE06's by our DFT code. These values leave out spin–orbit coupling, which narrows the ground state's gap by 0.32 eV.", "The defect is neutral at every Fermi level, with no level found in the gap. No positive state was found to be stable in the gap. No negative state was found to be stable in the gap.", "Counting from the valence-band top, the study from r²SCAN+rVV10's energies, in the same gap, has no level in the gap.", "At a charge of 0, it has 2 Te at 2.34 Å, where Br had 2 Te at 2.93 Å, and lies 0.7 Å off the site.", "The remaining notes are on the crystal's structure and ground state.", "The ground state's band edges weren't searched for again with spin–orbit coupling, so its gap with that may be too wide."]}, "run_times": {"this_property": ["Our DFT code, r²SCAN single point, 2 runs (20 atoms): 15 s (3×3×3 k-mesh) and 26 s (4×4×4 k-mesh) on 4 vCPUs (AMD EPYC).", "Our DFT code, r²SCAN single point with band energies, 2 runs (20 atoms, 3×3×3 k-mesh): 13 s (bands at 21 k-points) and 18 s (bands at 37 k-points) on 16 vCPUs (AMD EPYC).", "Our DFT code, r²SCAN single point with band energies (20 atoms, 28 k-points, bands at 4 k-points): 24 s on 4 vCPUs (AMD EPYC).", "Our DFT code, HSE06 single point with band energies (20 atoms, 3×3×3 k-mesh, bands at 2 k-points): 3.2 min on 16 vCPUs (AMD EPYC).", "Our DFT code, r²SCAN DFPT Γ-point phonons, permittivity and Born charges with their ground state (20 atoms, 54 k-points, further k-points of its own for the field's response): 4.2 min on 16 vCPUs (AMD EPYC).", "Our DFT code, r²SCAN DFPT Γ-point phonons with their ground state (20 atoms, 175 k-points): 4.8 min on 16 vCPUs (AMD EPYC).", "pydefect, finite-size charge corrections, 15 runs: 2 to 7 s each on 4 vCPUs (AMD EPYC), summing to 49 s.", "Its runs, timed or not, include those on the perfect crystal, and the semilocal search for the defect's structures."]}}